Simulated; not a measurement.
{"formula": "RbSrSiO3(OH)", "space_group": "P2_1", "property": "spin–orbit splittings at the band edges", "method": {"name": "r²SCAN with spin–orbit coupling", "program": "dft", "known_error": "In our tests on 11 semiconductors with no atom heavier than tellurium, r²SCAN's split-off energies were typically 5% under the measured ones (in Carrier and Wei, arXiv:cond-mat/0403409), while its gaps are usually too narrow, and its spin splittings have had only one test against measurement (Sakano et al., arXiv:1205.3005)."}, "notes": ["The bands, and so the gap, were made self-consistent with spin–orbit coupling, with no atom moved.", "Coordinates of k are in the reciprocal axes of the conventional cell.", "The remaining notes are on the crystal's structure and ground state.", "The gap in r²SCAN is typically 20 to 30% too narrow, by our tests."], "values": {"r²SCAN_gap_without_the_coupling_eV": 4.68, "r²SCAN_gap_with_the_coupling_eV": 4.68, "valence_top_at": "near k = (0, 0.33, 0)", "conduction_bottom_at": "Γ", "valence_spin_splitting_meV": 1, "conduction_spin_splitting_meV": 0, "conduction_spin_splitting_coefficient_α_eV_Å": "under 0.05"}, "structure": {"cell": {"a": 5.785, "b": 7.822, "c": 5.822, "beta": 118.87}, "sites": [["Rb", "2a", 0.1416, 0, 0.2829], ["Sr", "2a", 0.4886, 0.2559, 0.9931], ["H", "2a", 0.0081, 0.2758, 0.4576], ["Si", "2a", 0.1865, 0.5154, 0.3746], ["O", "2a", 0.0095, 0.8374, 0.7016], ["O", "2a", 0.0264, 0.1709, 0.7141], ["O", "2a", 0.3515, 0.508, 0.2155], ["O", "2a", 0.373, 0.5105, 0.6912]], "relaxed_in": "r²SCAN", "starting_structure": "a calculated one from the Materials Project"}, "ground_state": {"method": "r²SCAN", "program": "dft", "energy_above_hull_meV_per_atom": 24, "magnetic_order": "none"}, "notes_on_the_results": {"notes": ["Without the coupling, neither edge is a threefold level that lies clear of the other bands, so no split-off energy is given.", "Spins at the valence edge: the band's two branches lie within 1 meV of each other. The edge lies 0.134 Å⁻¹ from the zone-boundary point k = (0, 0.5, 0), where time reversal makes them meet, and 1.4 meV higher than the band there. That is more than the splitting, so the edge has been moved by something else, and no linear coefficient describes it.", "Spins at the conduction edge: the band's two branches lie within 1 meV of each other. Near Γ they have no splitting that is linear in k, or one with a coefficient under 0.05 eV Å."]}, "run_times": {"this_property": ["r²SCAN+SOC single point with band energies (16 atoms, 48 k-points, with a search for the band edges over many further k-points): 30 s on 16 vCPUs (AMD EPYC)."]}}